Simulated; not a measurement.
{"formula": "ZrMn6Ga2Sn4", "space_group": "P6/mmm", "property": "orbital make-up of the electronic states", "method": {"name": "r²SCAN, with Löwdin's projections of the states", "program": "our DFT code", "known_error": "In our tests on 61 crystals, our DFT code and VASP agreed within 0.05 eV on a centre and 1 point on a share nine times in ten, but another choice of orbitals often changes a share by 10 to 60% of itself, and typically moves a centre by 0.1 eV, or by 0.3 for an early metal's d and 0.7 for a metal's p."}, "notes": ["Our DFT code projects the states on free atoms' orbitals, made orthogonal by Löwdin's method, and our own script averages over energy, so counts and shares are approximate.", "A shell's centre is the mean energy of the middle 80% of its filled states, over all its element's atoms, and its marks are the means around their 10% and 90% points. Its count includes its share of the bonds, so a formally empty shell has one too.", "Energies are from the Fermi level, and states are counted down to −12 eV, or −17 for Zr 4d, Ga 4s, Ga 4p, Sn 5s and Sn 5p. A shell may have gaps between its marks, so its centre is a mean and needn't be a level. Weight in a distant band can pull a mark far out, and the centre too.", "Densities of states are of both spins, and are converged to about 5%, except beside narrow peaks and in dips. Those at the Fermi level are averaged over about 0.1 eV, so beside a steep edge they take in its tail.", "The rest of the states lies in shells that aren't named, such as most elements' outer s, or in no orbital, as between the atoms. Most metals' empty p shells aren't projected on, so their neighbours' counts and shares take in part of that weight.", "These states are calculated without spin–orbit coupling, which would split Sn 5p.", "The remaining notes are on the crystal's structure and ground state.", "r²SCAN puts grey tin, the reference for Sn, about 0.1 eV per atom too far below white tin, the metal (against the real difference in Mehl et al., arXiv:2010.07168). So a metal's formation energy can be about 0.1 eV too high for each Sn atom, as our fit to measured intermetallics also finds, with a wide scatter. That changes its energy above the hull only where elemental Sn is a competing phase.", "r²SCAN can give a metal moments that are too large, or that the real one lacks, and can choose the wrong order.", "r²SCAN's large moments on Mn made several metals' volumes over 5% too large in our tests."], "caution": "The crystal's structure or ground state is in some doubt; see the notes after the results.", "structure": {"cell": {"a": 5.509, "c": 8.884}, "sites": [["Zr", "1a", 0, 0, 0], ["Mn", "6i", 0.5, 0, 0.2562], ["Ga", "2d", "1/3", "2/3", 0.5], ["Sn", "2c", "1/3", "2/3", 0], ["Sn", "2e", 0, 0, 0.3354]], "relaxed_in": "r²SCAN", "starting_structure": "a calculated one from the Materials Project"}, "values": {"filled_shells": {"Zr 4d": {"electrons_per_atom": 3.3, "centre_eV": -1.79, "lower_mark_eV": -5.9, "upper_mark_eV": -0.3}, "Mn 3d": {"electrons_per_atom": 5.7, "centre_eV": -2.88, "lower_mark_eV": -4.4, "upper_mark_eV": -1.0}, "Ga 4s": {"electrons_per_atom": 1.4, "centre_eV": -6.18, "lower_mark_eV": -8.8, "upper_mark_eV": -2.3}, "Ga 4p": {"electrons_per_atom": 2.3, "centre_eV": -3.19, "lower_mark_eV": -7.9, "upper_mark_eV": -0.5}, "Sn 5s": {"electrons_per_atom": 1.4, "centre_eV": -7.88, "lower_mark_eV": -10.0, "upper_mark_eV": -3.2}, "Sn 5p": {"electrons_per_atom": 3.1, "centre_eV": -3.26, "lower_mark_eV": -6.7, "upper_mark_eV": -0.9}}, "states_at_the_fermi_level_per_eV_per_atom": 0.56, "mean_states_per_eV_per_atom_in_ranges_from_the_fermi_level": {"−1.5 to 0 eV": 0.6, "−0.3 to 0 eV": 0.55, "0 to 0.3 eV": 0.67, "0 to 1.5 eV": 0.54}, "shares_at_the_fermi_level_percent": {"Mn 3d": 49, "Ga 4p": 16, "Zr 4d": 12, "Sn 5p": 12, "Sn 5s": 3, "Ga 4s": 1, "the rest": 8}, "states_at_the_fermi_level_per_eV_per_atom_of_its_element": {"Zr 4d": 0.87, "Mn 3d": 0.59, "Ga 4s": 0.044, "Ga 4p": 0.58, "Sn 5s": 0.05, "Sn 5p": 0.21}}, "ground_state": {"method": "r²SCAN", "program": "our DFT code", "energy_above_hull_meV_per_atom": 50, "magnetic_order": "antiferromagnetic"}, "notes_on_the_results": {"notes": ["Within 1.5 eV of the Fermi level the density of states, per eV and atom and averaged over about 0.1 eV, is highest (0.87) at +0.30 eV. Within 1.5 eV of the Fermi level it is lowest (0.27) at +0.75 eV.", "The remaining notes are on the crystal's structure and ground state.", "Learned potentials relaxed some other structures of this formula and put them higher, and DFT didn't calculate them, so one may still be lower."]}, "run_times": {"this_property": ["Our DFT code, r²SCAN single point with density of states (26 atoms, 192 k-points, 784-point k-mesh for the density of states, spin-polarised): 2.2 min on 16 vCPUs (AMD EPYC)."]}}